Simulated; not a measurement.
{"formula": "Ti2OF5", "space_group": "P3_221", "property": "Bader charges", "method": {"name": "r²SCAN+U (U = 1.4 eV on Ti), with Bader's analysis of the density", "program": "our DFT code", "known_error": "In our tests on over 100 crystals, our DFT code's and VASP's mean charges of an element differed by 0.01 e in the median, and by about 0.3 e at most, in perchlorates, where our DFT code's match a calculation with all the electrons."}, "notes": ["A Bader charge is not an oxidation state: in a salt it's usually smaller, and in an alloy it also counts how the atoms share the space.", "Our own script averages the atoms' charges, and gives any maximum of the density on a bond between two like atoms of a non-metal or metalloid to those atoms.", "The remaining notes are on the crystal's structure and ground state.", "In our tests on five chlorides and bromides, the gap in r²SCAN with a U was up to 1.5 eV too narrow. We have tested no fluoride, whose gap may be several eV too narrow.", "r²SCAN+U can choose the wrong magnetic order, or give one to a crystal that really has none.", "A U can give moments to a compound with one d electron that really has none, as it does the metal SrVO₃, and VO₂, whose ions really pair."], "caution": "The crystal's structure or ground state is in some doubt; see the notes after the results.", "values": {"mean_charges_e": {"Ti": 2.37, "O": -1.05, "F": -0.74}, "mean_basin_volumes_Å3": {"Ti": 7.4, "O": 16.8, "F": 15.1}}, "structure": {"cell": {"a": 5.374, "c": 13.504}, "sites": [["Ti", "6c", 0.0156, 0.3227, 0.0788], ["O", "3a", 0.867, 0, "2/3"], ["F", "3b", 0.7703, 0, "1/6"], ["F", "6c", 0.1223, 0.681, 0.5067], ["F", "6c", 0.2372, 0.6831, 0.0039]], "relaxed_in": "r²SCAN+U (U = 1.4 eV on Ti)", "starting_structure": "a guess, made by putting other elements into another crystal's structure, and relaxing or resizing it with learned potentials"}, "ground_state": {"method": "r²SCAN+U", "program": "our DFT code", "energy_above_hull_meV_per_atom": 21, "magnetic_order": "ferromagnetic", "kind_of_order_is_decided_in_this_method": false}, "notes_on_the_results": {"notes": ["The basins leave out 5% of the cell, where the density is under 0.001 electrons per bohr³.", "The remaining notes are on the crystal's structure and ground state.", "The search of magnetic orders also led to another form, with space group C2 and 13.80 Å³ per atom, which is 5 meV per atom lower.", "Another structure of this formula, one built by analogy with a form of V₂OF₅, in space group P2_1, lies 11 meV per atom below the crystal.", "The magnetic order is undecided, since the lowest states are too close to rank with confidence.", "The gap depends on the order: in r²SCAN+U and on the same k-points, another state, with opposed spins and no net moment, has no gap."]}, "run_times": {"this_property": ["Our DFT code, r²SCAN+U single point with Bader charges (24 atoms, 400 k-points, spin-polarised): 87 s on 16 vCPUs (AMD EPYC)."]}}